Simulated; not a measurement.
{"formula": "Sc3Ru3As2P", "space_group": "P-62m", "property": "Bader charges", "method": {"name": "r²SCAN, with Bader's analysis of the density", "program": "our DFT code", "known_error": "In our tests on over 100 crystals, our DFT code's and VASP's mean charges of an element differed by 0.01 e in the median, and by about 0.3 e at most, in perchlorates, where our DFT code's match a calculation with all the electrons."}, "notes": ["A Bader charge is not an oxidation state: in a salt it's usually smaller, and in an alloy it also counts how the atoms share the space.", "Our own script averages the atoms' charges, and gives any maximum of the density on a bond between two like atoms of a non-metal or metalloid to those atoms.", "Electrons between the atoms, as in an electride, count as an atom's unless the density has a maximum there."], "values": {"mean_charges_e": {"Sc": 1.6, "Ru": -0.52, "As": -1.32, "P": -0.6}, "mean_basin_volumes_Å3": {"Sc": 10.2, "Ru": 18.1, "As": 21.1, "P": 14.0}}, "structure": {"cell": {"a": 6.687, "c": 3.64}, "sites": [["Sc", "3f", 0.4023, 0, 0], ["Ru", "3g", 0.7631, 0, 0.5], ["As", "2d", "1/3", "2/3", 0.5], ["P", "1a", 0, 0, 0]], "relaxed_in": "r²SCAN", "starting_structure": "a calculated one from the Open Quantum Materials Database"}, "ground_state": {"method": "r²SCAN", "program": "our DFT code", "energy_above_hull_meV_per_atom": 0, "magnetic_order": "none"}, "run_times": {"this_property": ["Our DFT code, r²SCAN single point with Bader charges (9 atoms, 896 k-points): 37 s on 4 vCPUs (AMD EPYC)."]}}